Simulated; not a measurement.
{"formula": "Cs3ZnH5", "space_group": "I4/mcm", "property": "point defect", "of": {"defect": "H vacancy", "site": ["H", "4c", 0, 0, 0]}, "method": {"name": "HSE06 supercell at one k-point, with the atoms held where r²SCAN left them after a search in PBEsol, and corrected for its size", "program": "VASP 6.6.1, with our DFT code for the band gap and the permittivities, and pydefect 0.10.1 for the correction", "known_error": "Seven anion vacancies' levels were 0.5 eV from measured ones on average."}, "notes": ["The remaining notes are on the crystal's structure and ground state.", "The gap in r²SCAN is typically 20 to 30% too narrow, by our tests."], "caution": "Some of these results are doubtful; see the notes after them.", "values": {"host_band_gap_eV": 3.71, "stable_charges": [1, 0], "further_charges_may_be_stable": true, "transition_levels": [{"charges": "+1/0", "above_valence_band_eV": 2.36, "below_conduction_band_eV": 1.35}]}, "structure": {"cell": {"a": 8.246, "c": 12.206}, "sites": [["Cs", "4a", 0, 0, 0.25], ["Cs", "8h", 0.1781, 0.6781, 0], ["Zn", "4b", 0, 0.5, 0.25], ["H", "4c", 0, 0, 0], ["H", "16l", 0.1149, 0.6149, 0.3297]], "relaxed_in": "r²SCAN", "starting_structure": "a calculated one from the Materials Project"}, "ground_state": {"method": "r²SCAN", "program": "our DFT code", "energy_above_hull_meV_per_atom": 0, "magnetic_order": "none"}, "notes_on_the_results": {"notes": ["Charges from +1 to −1 were calculated, in a supercell of 72 atoms whose images lie 11.7 Å apart. There, at one mean-value k-point, away from Γ, VASP relaxed seven defect structures with PBEsol, and then, with r²SCAN, the best at each charge that the defect held. A relaxation stops, often at its first step in the second functional, once it is predicted to gain under 4 meV more in the first or 8 meV in the second, and that gain is counted. One that runs out of steps may have up to 50 meV left. The size correction (after Kumagai and Oba) uses a static permittivity of 8.0 to 8.6 by axis. Of two sites it is on the one that is lowest at a charge of +1, by 0.68 eV in PBEsol. Its other charges were started only there, and on another site its levels may differ.", "VASP then ran HSE06 on three of the defect's structures and on the perfect cell, with the atoms held. Those are the states that were stable in r²SCAN or might become so, and the hybrid hasn't tested any other charge. The valence-band top is the perfect cell's highest level, moved by r²SCAN's step from its k-point to the true top, and the gap of 3.7 eV is HSE06's by our DFT code.", "As the Fermi level rises through the gap, the defect's charge seems to go from +1 to 0. (+1/0) lies 2.36 eV above the valence-band top and 1.35 eV below the conduction-band bottom. No negative state was found to be stable in the gap (though the crossing (0/−1) lies only 0.15 eV inside the conduction band).", "Counting from the valence-band top, the study from r²SCAN's energies, in the same gap, has (+1/0) at 2.38 eV.", "At a charge of +1, its 6 nearest Cs (at first 3.04 Å away) move about 0.15 Å outwards. At a charge of 0, with one unpaired electron and 88% of the atoms' spin on six Cs, its 6 nearest Cs (at first 3.04 Å away) move about 0.1 Å outwards.", "The study in r²SCAN has these doubts, which the hybrid hasn't tested. A separate search, for the crystal's doping limits, found this defect lower, with a formation energy at the valence-band top of 3.64 eV at a charge of −1, though perhaps on another site. So a stable charge or a level may be missing or wrong here.", "HSE06 often makes so wide a gap too narrow, by a few tenths of an eV or, in the widest, by over 2 eV, so levels may lie further from one edge or both than is given, and one just inside the true gap may be missed."]}, "run_times": {"this_property": ["Our DFT code, r²SCAN single point (18 atoms, 3×3×3 k-mesh): 7 s on 4 vCPUs (AMD EPYC).", "Our DFT code, HSE06 single point (18 atoms, 16 k-points): 36 s on 16 vCPUs (AMD EPYC).", "Our DFT code, r²SCAN single point with band energies (18 atoms, 75 k-points, bands at 4 k-points): 10 s on 4 vCPUs (AMD EPYC).", "Our DFT code, r²SCAN DFPT Γ-point phonons, permittivity and Born charges with their ground state (18 atoms, 3×3×3 k-mesh, further k-points of its own for the field's response): 28 s on 16 vCPUs (AMD EPYC).", "pydefect, finite-size charge corrections, 8 runs: 2 s each on 4 vCPUs (AMD EPYC), summing to 16 s.", "Its runs, timed or not, include those on the perfect crystal, and the semilocal search for the defect's structures."]}}